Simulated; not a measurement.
{"fragment": "acac", "formula": "C5H7O2", "abbreviations": {"acac": "acetylacetonate, C5H7O2"}, "face": "Ru(10-11)", "about": "Part of a network of reactions for the thermal atomic layer deposition of Ru on itself. The slab was cut from the crystal at rev-vdW-DF2's lattice (a = 2.711, c = 4.276 Å), and is 6.5 Å thick, with its lowest 50% of atoms held. In rev-vdW-DF2 its surface energy is 10% above that of the lowest face that was tried, (0001). In rev-vdW-DF2's tests of this slab with Cl, CO and an adatom, a finer k-mesh than the energies' moved an energy of adsorption by up to 0.02 eV (1.0%), a wider cell (where the site was the same) by 0.008 eV (0.4%), and more held layers by 0.09 eV (4.8%), where the percentages are of those energies' mean size.", "method": "Plane-wave PAW DFT. rev-vdW-DF2 made the structures and vibrations, from starts that learned potentials proposed, and r²SCAN+rVV10, optB88-vdW and RPBE are single points on those structures. optB88-vdW is close kin to rev-vdW-DF2, so their agreement shows little, and RPBE has no dispersion, so it binds large fragments too weakly. A star marks what is adsorbed. Each fragment is alone in its cell on a clean face, where a film that grows is crowded and rough. Energies are electronic, with no zero-point energy unless they say so. The slab is Ru56, with its lowest 28 atoms held, in a cell of 0.93 nm² by 22.5 Å, with a dipole correction. Its k-mesh is 2×2 shifted for structures and 3×3 for energies, which are extrapolated from a Gaussian smearing of 0.2 eV. Each energy had a search for lower electronic states. rev-vdW-DF2's also tested for a magnet, and the other methods have spin only where it found one. Free molecules and solids were relaxed in rev-vdW-DF2 too, in cells and meshes of their own, and each method has one cutoff for them and the slab. Atoms count as bonded within 1.22 times the sum of their covalent radii plus 0.1 Å, and hollows of different stacking aren't told apart. Wavenumbers are with the slab held still, so by the reduced mass the stretch of a bond to one of its atoms is too low, by up to about half where that atom is much the lighter.", "search": "The learned potential PET-MAD relaxed 112 starts, which were made by docking it at random sites. It then tried 96 changes to the lowest. Another learned potential relaxed 144 more starts. DFT relaxed 5 of the proposed structures.", "known_errors": ["Against 9 binding energies of H, O and small molecules on Ru, Rh and Ir, derived from measurements, the mean absolute error was 0.33 eV (29% of the mean size) in rev-vdW-DF2, 0.49 (43%) in r²SCAN+rVV10, 0.33 (29%) in optB88-vdW and 0.29 (25%) in RPBE. In rev-vdW-DF2, all of them were too strong. RPBE's error is mostly that of NH₃ and two alkanes, which it binds too weakly or not at all. In rev-vdW-DF2, 7 differences between them of over 0.2 eV (0.61 on average) were 25% off, and 100% had the right sign. So rev-vdW-DF2 missed our pass mark (0.2 eV and 25%, with differences under 50% off and 85% right in sign). Trends between faces are barely tested. No measured case had a halogen, a precursor or a large ligand, or was on Mo or a compound.", "A random 75 early fragments were searched again, about three times as hard and from another seed. In rev-vdW-DF2 that found a state over 0.1 eV lower (3% of a mean formation energy) in 6 of them, by at most 0.8 eV. The larger ones among them had had about 50 to 65 starts on PET-MAD, where later ones have 112."], "first_starts_that_became_something_else_on_PET-MAD": {"CH3C(O)CC(CH3)O* + H*": 1}, "formation_energy_eV": {"reaction": "5 CH4(g) + 2 H2O(g) → acac* + 8.5 H2(g)", "rev-vdW-DF2": 2.97, "r²SCAN+rVV10": 3.27, "optB88-vdW": 2.97, "RPBE": 5.75, "range": "2.78 eV, 74% of their mean size (0.30 eV without RPBE)", "signs": "agree"}, "in_rev-vdW-DF2": {"bonded": "C to 1 Ru (×3); H to 1 Ru; C to 2 Ru; O to 2 Ru (×2)", "bonds_to_the_slab_Å": {"C1–Ru(s)": [2.44], "H4–Ru(s)": [1.91], "C5–Ru(s)": [2.35, 2.51], "O6–Ru(s)": [2.14, 2.15], "C7–Ru(s)": [2.11], "C9–Ru(s)": [2.14], "O14–Ru(s)": [2.1, 2.18]}, "own_bonds_Å": {"C1–H4": 1.17, "C1–C5": 1.5, "C5–O6": 1.38, "C5–C7": 1.46, "C7–C9": 1.48, "C9–C10": 1.51, "C9–O14": 1.38}, "bader_charge_e": -1.07, "bader_charges_e": {"C1": -0.04, "C5": 0.42, "O6": -1.01, "C7": -0.12, "C9": 0.43, "C10": 0.03, "O14": -0.99}, "work_function_eV": {"clean": 5.2, "with_it": 4.27}, "d_band_centre_of_the_bonded_atoms_when_clean_eV": -1.38, "largest_move_of_a_slab_atom_Å": 0.12, "wavenumbers_cm-1": "123 141 155 198 215 227 257 261 302 321 341 410 454 501 524 573 579 764 829 844 921 958 1001 1006 1084 1164 1172 1192 1283 1334 1343 1378 1420 1422 1537 2203 2904 2961 2965 2993 3032 3044", "poses_and_their_eV_above_it_on_the_structures_mesh": [["C to 1 Ru (×3); H to 1 Ru; C to 2 Ru; O to 2 Ru (×2)", 0.0], ["C to 1 Ru (×2); O to 2 Ru (×2); C to 2 Ru", 0.15], ["C to 2 Ru (×3); O to 2 Ru (×2); H to 1 Ru", 0.22], ["C to 1 Ru (×3); O to 2 Ru (×2)", 0.34], ["C to 1 Ru (×2); O to 2 Ru (×2)", 0.37]], "structure_Å": "C1 0.00 0.00 2.49; H2 0.27 0.85 3.12; H3 -0.45 -0.82 3.07; H4 -0.93 0.37 1.88; C5 1.18 -0.52 1.70; O6 1.19 -1.88 1.49; C7 2.46 0.18 1.78; H8 2.41 1.17 2.27; C9 3.76 -0.50 1.97; C10 3.96 -1.47 3.11; H11 4.96 -1.93 3.07; H12 3.20 -2.26 3.07; H13 3.86 -0.93 4.07; O14 4.84 0.30 1.69; Ru(s) -0.29 0.34 0.09; Ru(s) 2.37 0.36 -0.32; Ru(s) 2.35 -2.40 -0.25; Ru(s) -0.32 -2.42 0.07; Ru(s) 4.64 -1.06 0.10; Ru(s) 4.62 1.74 0.06"}, "run_times": ["a search for a fragment's poses with the learned potential PET-MAD (70 atoms): 446 s on 16 vCPUs (AMD EPYC).", "relaxations with a learned potential, and not DFT (70 atoms): 19 s on one shared H100.", "rev-vdW-DF2 relaxation of a slab, 6 runs (56 to 70 atoms): 27 to 307 s each on 16 vCPUs (AMD EPYC, Intel Xeon).", "rev-vdW-DF2 single point on a slab, with a search for lower electronic states, 3 runs (56 to 70 atoms): 19 to 318 s each on 16 vCPUs (AMD EPYC, Intel Xeon).", "r²SCAN+rVV10 single point on a slab, with a search for lower electronic states, 2 runs (56 to 70 atoms): 134 to 544 s each on 16 vCPUs (AMD EPYC, Intel Xeon).", "optB88-vdW single point on a slab, with a search for lower electronic states, 2 runs (56 to 70 atoms): 41 to 45 s each on 16 vCPUs (AMD EPYC).", "RPBE single point on a slab, with a search for lower electronic states, 2 runs (56 to 70 atoms): 65 to 106 s each on 16 vCPUs (Intel Xeon).", "rev-vdW-DF2 force constants of an adsorbate by finite differences in the DFT code, 3 runs (70 atoms): 418 to 857 s each on 16 vCPUs (AMD EPYC, Intel Xeon)."]}